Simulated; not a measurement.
{"formula": "KAuO2", "space_group": "Cmcm", "property": "Mössbauer parameters", "of": {"nucleus": "197Au"}, "method": {"name": "r²SCAN", "program": "dft", "known_error": "Those of linear gold(I) were 11 to 38% too small, and those of square-planar gold(III) up to 1.9 mm/s off, most of all where the measured one is near zero."}, "notes": ["Spin–orbit coupling is left out, which can move the gradients at and beside Au. In our tests it moved some heavy elements' by next to nothing, and Bi's in Bi₂Se₃ by over half.", "The remaining notes are on the crystal's structure and ground state.", "In our tests on compounds of Rh, Ir, Pd, Pt or Au with oxygen or a halogen, the gap in r²SCAN was typically 30 to 50% narrower than HSE06's, which may itself be too wide."], "values": {"sites": {"Au": {"isomer_shift_mm_per_s": null, "quadrupole_splitting_mm_per_s": -1.35, "Vzz_1e21_V_per_m2": -12.1, "asymmetry": 0.54, "Vzz_axis": "along c"}}}, "structure": {"cell": {"a": 4.232, "b": 11.992, "c": 6.01}, "sites": [["K", "4c", 0, 0.2067, 0.25], ["Au", "4c", 0, 0.4972, 0.25], ["O", "8f", 0, 0.389, 0.5055]], "relaxed_in": "r²SCAN", "starting_structure": "a calculated one from the Materials Cloud three-dimensional crystals database, as copied in the data set Massive Atomic Diversity"}, "ground_state": {"method": "r²SCAN", "program": "dft", "energy_above_hull_meV_per_atom": 12, "magnetic_order": "none"}, "notes_on_the_results": {"notes": ["The parameters are for atoms at rest. Velocities are for the γ ray of 77.3 keV. The splitting has the sign of eQVzz, for the ground level's tabulated quadrupole moment Q of +547 mb (Stone, IAEA, INDC(NDS)-0833, 2021).", "At Au the isomer shift comes out as +2.15 mm/s.", "By Löwdin's projections in the DFT code, Au's d orbitals hold 9.00 electrons, and dxy + dx²−y² − (dxz + dyz)/2 − dz² is +0.39, with z along the axis of Vzz. These counts move charge from anions to cations, so they compare only between sites with like neighbours, and to about 0.03 electron. A positive imbalance makes Vzz more positive, but uneven p orbitals, which aren't counted, often outweigh it.", "The isomer shift is against a source in Pt, from the density at the nucleus by a straight line that is fitted to the measured shifts of 12 sites. It misses those by nearly a fifth of their range, so the shift isn't given as a value.", "The remaining notes are on the crystal's structure and ground state.", "The crystal lies 12 meV per atom above another structure of this formula, one from our own calculations in space group Cmce.", "Another structure of this formula, a measured one (COD 1510202) in space group Pmmm, lies 6 meV per atom below the crystal."]}, "run_times": {"this_property": ["r²SCAN single point with electric field gradients (8 atoms, 240 k-points): 17 s on 4 vCPUs (Intel Xeon).", "r²SCAN single point (8 atoms, 240 k-points): 10 s on 4 vCPUs (AMD EPYC).", "Together these used 1.8 vCPU-minutes."]}}